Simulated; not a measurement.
{"formula": "TaVCo2Sn2", "space_group": "Pm", "property": "Mössbauer parameters", "of": {"nucleus": "119Sn"}, "method": {"name": "r²SCAN", "program": "dft", "known_error": "In our tests its isomer shifts missed 27 measured ones by 0.12 mm/s on average, and its splittings were typically a quarter off, and too large for tin(II)."}, "notes": ["The parameters are for atoms at rest. Velocities are for the γ ray of 23.87 keV. The splitting has the sign of eQVzz, for the excited level's tabulated quadrupole moment Q of −132 mb (Stone, IAEA, INDC(NDS)-0833, 2021). A site's number counts its element's sites in the structure's order.", "The isomer shift is against CaSnO₃ or SnO₂, from the density at the nucleus by a straight line that is fitted to the measured shifts of 27 sites. How well it ranks similar crystals hasn't been tested.", "Spin–orbit coupling is left out, which can move the gradients at and beside Ta and Sn. In our tests it moved some heavy elements' by next to nothing, and Bi's in Bi₂Se₃ by over half.", "Where the asymmetry is near 1, the signs and Vzz's axis say little.", "The remaining notes are on the crystal's structure and ground state.", "r²SCAN puts the magnetic metals Cr, Fe and Co too low in energy beside many of their compounds, so one that has been made can seem unstable, most of all where that element is among its competing phases.", "In an intermetallic compound, boride, carbide or silicide of a transition metal, the gap in r²SCAN can be too wide as well as too narrow."], "structure": {"cell": {"a": 8.264, "b": 4.138, "c": 12.399, "beta": 109.48}, "sites": [["Ta", "1a", 0, 0, 0], ["Ta", "1a", 0.2499, 0, 0.4986], ["Ta", "1a", 0.5015, 0, 0.0013], ["Ta", "1b", 0.1244, 0.5, 0.7484], ["V", "1a", 0.7506, 0, 0.5003], ["V", "1b", 0.3761, 0.5, 0.2515], ["V", "1b", 0.6264, 0.5, 0.7505], ["V", "1b", 0.8757, 0.5, 0.25], ["Co", "1a", 0.0584, 0, 0.6222], ["Co", "1a", 0.3155, 0, 0.1282], ["Co", "1a", 0.565, 0, 0.6241], ["Co", "1a", 0.8138, 0, 0.1286], ["Co", "1b", 0.1881, 0.5, 0.3726], ["Co", "1b", 0.4403, 0.5, 0.8738], ["Co", "1b", 0.6861, 0.5, 0.3746], ["Co", "1b", 0.9342, 0.5, 0.8737], ["Sn", "1a", 0.1256, 0, 0.2498], ["Sn", "1a", 0.3798, 0, 0.7487], ["Sn", "1a", 0.6273, 0, 0.2542], ["Sn", "1a", 0.8697, 0, 0.7475], ["Sn", "1b", 0.2518, 0.5, 0.0027], ["Sn", "1b", 0.5053, 0.5, 0.5003], ["Sn", "1b", 0.7513, 0.5, 0.002], ["Sn", "1b", 0.9936, 0.5, 0.4955]], "relaxed_in": "r²SCAN", "starting_structure": "a calculated one from the Open Quantum Materials Database"}, "values": {"sites": {"Sn1": {"isomer_shift_mm_per_s": 1.45, "quadrupole_splitting_mm_per_s": 0.29, "Vzz_1e21_V_per_m2": -3.49, "asymmetry": 0.13, "Vzz_axis": "at 55° to its shortest bond (to Co)"}, "Sn2": {"isomer_shift_mm_per_s": 1.41, "quadrupole_splitting_mm_per_s": -0.21, "Vzz_1e21_V_per_m2": 2.33, "asymmetry": 0.85, "Vzz_axis": "towards a neighbouring Co"}, "Sn3": {"isomer_shift_mm_per_s": 1.46, "quadrupole_splitting_mm_per_s": 0.15, "Vzz_1e21_V_per_m2": -1.68, "asymmetry": 0.6, "Vzz_axis": "at 56° to its shortest bond (to Co)"}, "Sn4": {"isomer_shift_mm_per_s": 1.43, "quadrupole_splitting_mm_per_s": 0.13, "Vzz_1e21_V_per_m2": -1.55, "asymmetry": 0.18, "Vzz_axis": "towards a neighbouring Co"}, "Sn5": {"isomer_shift_mm_per_s": 1.39, "quadrupole_splitting_mm_per_s": 0.21, "Vzz_1e21_V_per_m2": -2.26, "asymmetry": 0.87, "Vzz_axis": "along b"}, "Sn6": {"isomer_shift_mm_per_s": 1.44, "quadrupole_splitting_mm_per_s": -0.19, "Vzz_1e21_V_per_m2": 2.27, "asymmetry": 0.04, "Vzz_axis": "at 81° to its shortest bond (to Co)"}, "Sn7": {"isomer_shift_mm_per_s": 1.41, "quadrupole_splitting_mm_per_s": -0.26, "Vzz_1e21_V_per_m2": 3.03, "asymmetry": 0.37, "Vzz_axis": "at 53° to its shortest bond (to Co)"}, "Sn8": {"isomer_shift_mm_per_s": 1.43, "quadrupole_splitting_mm_per_s": 0.12, "Vzz_1e21_V_per_m2": -1.44, "asymmetry": 0.48, "Vzz_axis": "towards a neighbouring Co"}}, "mean_isomer_shift_mm_per_s": 1.43}, "ground_state": {"method": "r²SCAN", "program": "dft", "energy_above_hull_meV_per_atom": 15, "magnetic_order": "none"}, "notes_on_the_results": {"notes": ["By Löwdin's projections, Sn1's valence shell holds 1.38 s and 3.21 p electrons, of which the p orbital along the axis of Vzz holds 1.07 electrons, and the two across it 1.07 each on average; Sn2's valence shell holds 1.35 s and 3.18 p electrons, of which the p orbital along the axis of Vzz holds 1.05 electrons, and the two across it 1.07 each on average; Sn7's valence shell holds 1.34 s and 3.18 p electrons, of which the p orbital along the axis of Vzz holds 1.06 electrons, and the two across it 1.06 each on average. These counts move charge from anions to cations, so they compare only between sites with like neighbours, and to about 0.03 electron. In our tests an imbalance of under 0.2 electron followed the gradient poorly. In a few test crystals an s electron was worth about +3.6 mm/s of shift, and a p electron −0.4."]}, "run_times": {"this_property": ["r²SCAN single point with electric field gradients (24 atoms, 120 k-points): 69 s on 16 vCPUs (AMD EPYC).", "r²SCAN single point (24 atoms, 120 k-points): 85 s on 16 vCPUs (AMD EPYC).", "Together these used 41 vCPU-minutes."]}}